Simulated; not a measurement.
{"formula": "Cs3Ir2H9", "space_group": "P6_3/mmc", "property": "lattice thermal conductivity", "of": {"temperature_K": 600}, "method": {"name": "the phonons' Boltzmann equation with three-phonon, four-phonon and isotope scattering, and wave-like tunnelling between branches, on forces from r²SCAN", "program": "The DFT code, phono3py 4.13 and FourPhonon 1.3, with our own scripts for the force constants", "known_error": "In our tests near 300 K, some in PBEsol, crystals that were too anharmonic for this method or had imaginary modes came out at 0.3 to 4 times the measured value."}, "notes": ["The crystal is taken as perfectly ordered, and any mixing of its elements on one kind of site, as in a solid solution, would usually lower the conductivity, and greatly if their masses differ widely.", "An element's sites are numbered in the order in which the structure lists them.", "Wavevectors q are in the reciprocal axes of the conventional cell.", "The values leave out spin–orbit coupling.", "The remaining notes are on the crystal's structure and ground state.", "The gap in r²SCAN is typically 20 to 30% too narrow, by our tests."], "caution": "Some of these results are doubtful; see the notes after them.", "values": {"conductivity_W_per_m_K": null}, "structure": {"cell": {"a": 6.289, "c": 15.42}, "sites": [["Cs", "2b", 0, 0, 0.25], ["Cs", "4f", "1/3", "2/3", 0.0879], ["Ir", "4f", "1/3", "2/3", 0.6681], ["H", "6h", 0.5419, 0.0838, 0.25], ["H", "12k", 0.2215, 0.443, 0.5998]], "relaxed_in": "r²SCAN", "starting_structure": "a calculated one from the Alexandria database"}, "ground_state": {"method": "r²SCAN", "program": "dft", "energy_above_hull_meV_per_atom": 0, "magnetic_order": "none"}, "notes_on_the_results": {"notes": ["The conductivity isn't settled, since in displacements as large as thermal motion's at 600 K the cubic forces are 30.7% of the harmonic ones, and we trust force constants of the lattice at rest only up to 30%. The fitted force constants give no imaginary phonon.", "The calculation gives its phonons a mean width of 28.0% of their frequencies, counting none as over 100%, which is too wide for the method, whose limit is 8%. That width may be the method's error, since the crystal has stiff bonds, with phonons up to 2129 cm⁻¹, and where such bonds swing, as in a molecular ion, this method can overstate four-phonon scattering. Without four-phonon scattering, whose calculated rates are unsure once they are so high, the mean width would be 7.2%. The solution itself came to 1.15 W/(m K), as a mean over directions. That and the figures below may be far off, and count as no values. In our tests, crystals that were too anharmonic mostly came out at 0.4 to 0.9 times their measured conductivities, but CuI at 4 times. The force constants were fitted to the forces in 46 randomly displaced supercells, with Born charges found by perturbation theory with r²SCAN.", "By direction, the solution came to 1.11 W/(m K) in the plane of a and b, and 1.23 along c.", "The heat capacity is 1.63 MJ/(m³ K). In displacements as large as classical thermal motion's, the cubic forces are 31% of the harmonic ones. The strongest bonds set that figure, which says little of a loosely held atom. Over all the modes, most of which carry little heat, the phonons' widths are on average 28.0% of their frequencies, and would be 7.2% without four-phonon scattering. Four-phonon collisions make 16% of the scattering of those that carry the heat.", "Half of the heat is carried by phonons below 22 cm⁻¹, and nine tenths below 47, in a spectrum that reaches 2129 and whose widest gap runs from 1488 to 2063. Half is carried by free paths of over 12 nm, in modes that hold 1.1% of the heat capacity. Half is carried by phonons that are faster than 1.1 km/s, and half by those that live longer than 8.8 ps. These medians follow whichever modes still carry the heat, so more scattering can raise them.", "By frequency, in steps of 10 cm⁻¹ from zero, the shares of the heat are 16, 27, 27, 15, 7 and 4%, with 5% above 60. By branch, counted from the lowest at each wavevector, the first 6 carry 23, 24, 11, 8, 15 and 4%, and the other 78 together 16%.", "These are the 8 modes with the largest shares of the heat on this mesh of 243 wavevectors, each with its number of equivalent wavevectors, its frequency, speed and lifetime, and their joint share: branch 1 at q = (1/9, 0, 0), ×6, 7 cm⁻¹, 1.0 km/s, 87 ps, 5.6%; branch 5 at q = (1/9, 0, 1/3), ×12, 22 cm⁻¹, 2.0 km/s, 11 ps, 5.4%; branch 3 at q = (1/9, 0, 0), ×6, 16 cm⁻¹, 2.3 km/s, 15 ps, 4.9%; branch 2 at q = (1/9, 0, 0), ×6, 8 cm⁻¹, 1.1 km/s, 63 ps, 4.9%; branch 1 at q = (1/9, 0, 1/3), ×12, 11 cm⁻¹, 1.1 km/s, 28 ps, 4.0%; branch 2 at q = (1/9, 0, 1/3), ×12, 14 cm⁻¹, 1.4 km/s, 12 ps, 2.8%; branch 1 at q = (0, 0, 1/3), ×2, 8 cm⁻¹, 1.1 km/s, 81 ps, 2.5%; branch 2 at q = (0, 0, 1/3), ×2, 8 cm⁻¹, 1.1 km/s, 81 ps, 2.5%. The modes nearest Γ also stand for the longer waves that the mesh misses, so their shares, and those of the lowest frequencies, depend on the mesh. The four-phonon rates are sampled at random, so the lifetime and share of a mode that is scattered mostly that way can be far off.", "It would be 12% higher without four-phonon scattering, the same with one isotope of each element, and 1% lower by relaxation times, which treat every collision as resisting the flow. Tunnelling between modes gives 54% of it, or 0.62 W/(m K), which is left out of the shares of the heat above. Our own correction for the longest sound waves, which phono3py's mesh samples poorly, gives 7% of the conductivity. In grains of 100 nm, whose walls scatter every phonon, it is 1.05 W/(m K), or 91% as much. That includes 0.62 W/(m K) of tunnelling, which was calculated again with the walls' scattering added to the modes' widths. Of the heat in those grains, tunnelling aside, half is carried below 24 cm⁻¹ and nine tenths below 53, and the lowest three branches carry 53%. With tunnelling, the conductivity within such a grain is 1.01 W/(m K) along a, 1.01 along b and 1.13 along c. Tunnelling isn't calculated again for the mean values without four-phonon scattering and with one isotope of each element, but is held at 0.62 W/(m K).", "By the fitted force constants, the lowest optical mode at Γ is 19 cm⁻¹, moving the atoms mostly perpendicular to c, with 53% of its kinetic energy on Ir and 46% on Cs (25% on Cs2 and 21% on Cs1); and the lowest mode of the waves that double the cell, at A, is 12 cm⁻¹, moving the atoms mostly perpendicular to c, with 50% of its kinetic energy on Cs (32% on Cs2 and 17% on Cs1) and 49% on Ir. Under 40 cm⁻¹ the fit can be off by tens of cm⁻¹, and can hide a weak instability. A mode can be low because its atoms are heavy, so these shares needn't show which atom is held most loosely.", "At 600 K its phonons are strongly damped. Heat then also shifts their frequencies, which is left out, and can change the value by a third or more. The widths and the four-phonon share may be too high, and the conductivity too low, since the crystal has stiff bonds, with phonons up to 2129 cm⁻¹, and where such bonds swing, as in a molecular ion, this method can overstate four-phonon scattering. Hydrogen's zero-point motion is large, and its effect on the force constants is left out. In our test, r²SCAN gave LiH 1.5 times its measured conductivity, and NaH 3 times a pressed pellet's.", "A separate calculation of its harmonic spectrum, by frozen waves, found no imaginary mode at its own wavevectors."]}, "run_times": {"this_property": ["Drawing of randomly displaced supercells: 1 s on 4 vCPUs (AMD EPYC).", "r²SCAN single point, 50 runs: from 8 s (84 atoms, 3 k-points) to 72 s (140 atoms, 6 k-points) on 16 vCPUs, summing to 15 min.", "r²SCAN DFPT permittivity and Born charges with their ground state (28 atoms, 50 k-points, further k-points of its own for the field's response): 20 s on 16 vCPUs (Intel Xeon).", "phono3py and FourPhonon, phonon Boltzmann transport with three-phonon scattering and randomly sampled four-phonon processes, after a fit of force constants to given forces (28 atoms, 243 three-phonon q-points): 3.0 min on 16 vCPUs (AMD EPYC).", "Together these used 5.0 vCPU-hours."]}}